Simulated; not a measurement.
{"formula": "Na3RuH7", "space_group": "P4_2/mnm", "property": "relaxed structure and formation energy", "method": {"name": "r²SCAN", "program": "dft", "known_error": "On compounds other than oxides and halides in our tests, it missed measured formation enthalpies by 0.06 eV per atom and volumes by 1.6% on average. Its competing phases and elements may have used any of our builds. Put on one zero, their energies agreed within 0.13 meV per atom in nine of ten, but about one magnetic run in fifty ended in another state."}, "notes": ["The hull is built from a list of measured and predicted phases of these elements, in the same method. Most of those were relaxed by a learned potential and then loosely by DFT, which in a few left the potential's cell as it was.", "In our tests the cohesive energies of 22 transition metals missed by 0.4 eV per atom on average, and a compound carries its elements' errors in proportion.", "The formation energy leaves out zero-point energy, which matters with so much hydrogen.", "A label such as Na1 counts that element's sites, in the structure's order.", "The formation energy is relative to bcc Na, hcp Ru and H₂ molecules.", "Our list of phases has no other structure of this formula, so none was compared.", "The gap in r²SCAN is typically 20 to 30% too narrow, by our tests."], "values": {"formation_energy_eV_per_atom": -0.336, "energy_above_hull_meV_per_atom": 0, "cohesive_energy_eV_per_atom": 2.69, "band_gap_eV": 2.9, "gap_is_direct": true, "least_direct_gap_eV": 2.9, "density_g_per_cm3": 2.5, "volume_Å3_per_atom": 10.7, "magnetic_order": "none", "dimensions_of_bonding": 3, "is_polar": false, "nearest_neighbours_Å": {"Ru–H": 1.63, "Na–H": 2.19}, "neighbours": {"Na1": "10 H (6 at 2.19 to 2.33 and 4 at 2.65 to 2.74 Å)", "Na2": "8 H at 2.31 to 2.65 Å", "Ru": "7 H at 1.63 to 1.72 Å [RuH₇ pentagonal bipyramid]", "H1": "1 Ru at 1.65 Å and 4 Na (2 at 2.31 and 2 at 2.74 Å)", "H2": "1 Ru at 1.72 Å and 4 Na (1 at 2.34 and 3 at 2.65 Å)", "H3": "1 Ru at 1.63 Å and 3 Na (1 at 2.19 and 2 at 2.32 Å)", "H4": "1 Ru at 1.66 Å and 4 Na (2 at 2.33 and 2 at 2.53 Å)"}, "shortest_distances_of_other_pairs_Å": {"Na–Na": 3.1, "Na–Ru": 3.12}, "lowest_mixture_of_other_formulas": [{"formula": "Na4RuH6", "space_group": "R-3c", "share_of_atoms": 0.75, "formation_energy_eV_per_atom": -0.351, "structure_is_from": "the Materials Project"}, {"formula": "H2", "share_of_atoms": 0.227}, {"formula": "Ru", "share_of_atoms": 0.023}], "energy_above_that_mixture_meV_per_atom": -72}, "measured": ["Measured at an unlisted temperature: a = 9.561 Å and c = 5.357 Å (Bronger et al., Zeitschrift für anorganische und allgemeine Chemie 627, 1113, 2001; COD 1525716). That crystal had deuterium in place of hydrogen. The relaxed volume is 3.8% smaller. In the measured cell, the relaxed fractional coordinates put every atom but H within 0.08 Å of its measured place, and every H within 0.22 Å.", "Measured: volume 11.13 Å³/atom (diffraction)."], "structure": {"cell": {"a": 9.477, "c": 5.244}, "sites": [["Na", "4f", 0.1158, 0.1158, 0], ["Na", "8i", 0.2003, 0.4663, 0], ["Ru", "4g", 0.2018, 0.7982, 0], ["H", "4g", 0.3248, 0.6752, 0], ["H", "8i", 0.0688, 0.6747, 0], ["H", "8j", 0.2577, 0.2577, 0.207], ["H", "8j", 0.3955, 0.3955, 0.3027]], "relaxed_in": "r²SCAN", "before_relaxation": {"source": "a measured one, of the deuterated compound, from the Crystallography Open Database", "space_group": "P4_2/mnm", "cell": {"a": 9.561, "c": 5.357}, "sites": [["Na", "4f", 0.12, 0.12, 0], ["Na", "8i", 0.198, 0.459, 0], ["Ru", "4g", 0.203, 0.797, 0], ["H", "4g", 0.314, 0.686, 0], ["H", "8i", 0.071, 0.69, 0], ["H", "8j", 0.251, 0.251, 0.243], ["H", "8j", 0.3884, 0.3884, 0.302]]}}, "notes_on_the_results": {"notes": ["DFT reaches this structure both by itself and after a learned potential has taken the relaxation's first steps. No distortion of lower symmetry was looked for, except any that an order of spins or orbitals brings, so the crystal may be unstable against one.", "Through its 10 H, Na1 shares faces with 5 Na and 2 Ru, edges with 2 Na and 2 Ru, and corners with 8 Na. Through its 8 H, Na2 shares faces with 3 Na and 2 Ru, edges with 1 Na and 1 Ru, and corners with 10 Na. Through its 7 H, Ru shares faces with 6 Na, and edges with 4 Na.", "The relaxed crystal is itself among the listed phases, one from the Materials Project, and the Materials Project or the COD lists a sample in its space group.", "No moments survive from a start with parallel spins.", "The band gap is direct, at a point near k = (0, 0, 0.28). The valence bands are as high at A, to within 0.01 eV. Here k is in the reciprocal axes of the conventional cell."]}, "run_times": {"relaxation_and_ground_state": ["The learned potential PET-MAD, first guess at the structure, which DFT may not use (44 atoms): 14 s on 4 vCPUs (AMD EPYC).", "r²SCAN single point, 2 runs (44 atoms, 24 k-points, spin-polarised): 22 to 24 s each on 4 vCPUs (AMD EPYC).", "r²SCAN single point (44 atoms, 80 k-points): 8 s on 16 vCPUs (AMD EPYC).", "r²SCAN relaxation, 2 runs (44 atoms): 10 s (24 k-points, 5 steps) and 13 s (12 k-points, 6 steps) on 16 vCPUs (AMD EPYC).", "r²SCAN single point with band energies, 2 runs (44 atoms, 24 k-points): 9 s (bands at 22 k-points) and 11 s (bands at 40 k-points) on 16 vCPUs (AMD EPYC).", "Together these used 18 vCPU-minutes."]}}